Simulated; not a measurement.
{"film": "amorphous In–Zn oxide (In:Zn = 2:1)", "defect": "one added H", "method": "Plane-wave PAW DFT in VASP 6.6.1, with the potentials In_d, Ga_d_GW, Zn, O and H, at 450 eV, in a periodic amorphous cell of about 72 metal atoms, made self-consistent at the one k-point (¼, ¼, ¼). Each run begins with a rough one in PBEsol, which in a charged cell gives a BRMIX warning, as it starts from neutral atoms. Every run is a single point at a structure that r²SCAN relaxed in our DFT code, in a cell that a learned potential had quenched. A defect's structure is a minimum from a search about one site. It needn't be the lowest there, nor its charge the stable one. The cell has one defect for about 100 O, and a uniform background cancels any charge. Its O are matched to the perfect film's by the least movement, which also names any vacant site, and a distance from the defect is from the nearest of that site and its H. r²SCAN and LAK are meta-GGAs, and HSE06 is a screened hybrid. A quadrupole coupling, as NMR sees it, is C_Q = eQV_zz/h, where V_zz is the largest principal value in size of the electric field gradient at the nucleus, with the atoms at rest and no spin. η is that tensor's asymmetry, from 0 to 1, and near 1 the sign of C_Q means little. Q is 2.85783 for ²H, −25.58 for ¹⁷O, 772 for ¹¹⁵In, 107 for ⁷¹Ga and 122 for ⁶⁷Zn, in mb (Pyykkö, Mol. Phys. 116, 1328, 2018), the last good to 8%. The cores are frozen, so their polarisation is left out. The atoms described are any H, any hydroxyl's O, the nearest metal to any H on metal and, where electrons are trapped, the nearby metal or pair of metals whose spheres gain most s electrons in r²SCAN. Beside an H, those must also match the metals that hold the electrons in our DFT code. If that leaves no O or no metal, the most changed one is added, which is that within 4 Å whose 1s level the defect moves most, up or down. In, Ga and Zn count as bonded to O within 2.65, 2.35 and 2.5 Å, and to H within 2.45, 2.2 and 2.25, and H to O within 1.3.", "film's_making": "The film is modelled by 8 cubic, periodic and stoichiometric cells of 168 atoms, with no surface and no hydrogen of their own. A learned potential cooled each from a melt, at 30 K/ps from 1,900 to 700 K, at no pressure. Most compositions were cooled more slowly, but those like this one then tend to crystallise. r²SCAN relaxed the cells to zero pressure, though a cube keeps a shear stress of about 1 GPa, and aged them: it put a vacancy (neutral, and +2) or a proton at each O, or a hydride beside each metal atom, relaxed, undid that and relaxed again, and kept any form that was over 0.04 eV lower with no O–O or metal–metal bond. A wider search can still find lower ones. A sputtered or ALD film isn't made so, and its structure may differ.", "known_errors": "Against PySCF's r²SCAN with all electrons in 11 small molecules, the gradients at In, Ga and Zn were on average 10 to 12% too small with the usual potentials, and 2 to 4% with semicore ones, which free the next s and p shells. With either they were about 4% too small at O, and 3% too large at H. In four cells of amorphous InGaZnO₄, semicore potentials raised In's by 10%, Ga's by 9% and Zn's by 4%. No value here is corrected for that. In five defects' cells with the usual potentials, a cutoff of 600 eV or four k-points moved an element's in r²SCAN by under 1% on average. No larger cell was tried, and no second code has repeated a film.", "lab_check": "Against seven measured couplings of Zn, Ga and O in crystalline oxides and hydroxides, r²SCAN's median miss was 20%, which misses our bar of 15%, LAK's 20% and HSE06's 18%. r²SCAN's were 20 to 26% too small at three Ga, 43% at the one Zn, and up to 17% too large at three O. With semicore potentials, which we tried afterwards, its median miss was 18%. We found none at In or H, or in a film.", "series": "Quadrupole couplings: added H atoms in amorphous In–Zn oxide (In:Zn = 2:1)", "cell": {"name": "cell 5, site 96", "atoms_with_no_defect": "In48 Zn24 O96", "side_Å": 12.98, "film's_density_g/cm³": 6.48}, "charge": "−1", "hydrogen_is": "a hydroxyl", "atoms_within_4_Å_of_the_defect_or_described_below,_by_their_numbers_in_this_cell,_xyz_in_Å": "H 168: 0.00 0.00 0.00; O 96: -0.20 0.03 0.97; O 99: 0.32 0.14 -1.64; In 32: -0.72 2.33 0.08; In 43: 1.73 -1.07 1.76; In 20: -2.36 -0.64 1.24; In 10: 1.76 -1.51 -1.48; O 130: 0.95 -2.57 0.26; Zn 57: -1.14 -1.08 -2.31; O 116: -2.06 -1.81 -0.72; O 106: 2.93 -0.53 0.05; O 167: -2.69 1.25 0.36; Zn 56: -0.90 -3.09 0.29; O 100: 1.74 0.88 2.81; In 18: 1.39 1.49 -2.88; O 77: -1.56 -2.39 2.17; In 24: -0.29 0.96 3.46; Zn 49: 1.94 3.18 -0.03; O 157: 0.46 -2.42 -2.82; O 144: -1.83 2.70 -1.90; O 111: 0.52 -1.19 3.55; O 114: -2.27 0.63 3.03; O 78: -2.60 0.21 -2.86", "about_this_form": ["This form is a minimum in r²SCAN, but not in HSE06. Relaxing it in HSE06 in our DFT code led to another structure, with a move of 0.5 Å and a formation energy about 0.1 eV lower. All values here, HSE06's included, are at r²SCAN's structure.", "A wider search in r²SCAN has since found a lower form at this site and charge.", "In r²SCAN this form's highest filled level lies over the conduction edge or within 0.3 eV of it, so in a larger cell the band may take its electrons.", "Its H is bonded as at charge +1, and metals nearby trap the two further electrons. Except in Ga-rich films with no In, such forms nearly always lie over their site's form at +1 in HSE06, even with the Fermi level at the conduction edge."], "nuclei": [{"nucleus": "²H of atom 168", "is": "a hydroxyl's H", "neighbours_(and_how_many_O_each_metal_has)": "nearest O at 0.995 and 1.68 Å; its O has In at 2.28 Å (6 O), In at 2.36 Å (6 O), In at 2.53 Å (4 O)", "C_Q_MHz": {"r²SCAN": 0.204, "LAK": 0.202, "HSE06": 0.205}, "η": {"r²SCAN": 0.07, "LAK": 0.08, "HSE06": 0.07}}, {"nucleus": "¹⁷O of atom 96", "is": "a hydroxyl's O", "neighbours_(and_how_many_O_each_metal_has)": "In at 2.28 Å (6 O), In at 2.36 Å (6 O), In at 2.53 Å (4 O); H at 0.995 Å", "from_the_defect_Å": 0.99, "in_the_perfect_film": "In at 2.11 Å (5 O), In at 2.22 Å (6 O), In at 2.26 Å (6 O), In at 2.26 Å (6 O)", "moved_from_there_Å": 0.35, "in_the_perfect_film_in_r²SCAN": {"C_Q_MHz": 1.45, "η": 0.86}, "C_Q_MHz": {"r²SCAN": -4.76, "LAK": -5.1, "HSE06": -4.79}, "η": {"r²SCAN": 0.4, "LAK": 0.35, "HSE06": 0.45}}, {"nucleus": "¹¹⁵In of atom 32", "is": "a metal with a share of the trapped electrons", "neighbours": "O at 2.20, 2.26, 2.30 and 2.53 Å; nearest metal Zn at 2.80 Å", "from_the_defect_Å": 2.45, "in_the_perfect_film": "O at 2.04, 2.11, 2.15, 2.21 and 2.26 Å; nearest metal In at 3.24 Å", "moved_from_there_Å": 0.82, "s_electrons_gained_in_r²SCAN": 0.16, "in_the_perfect_film_in_r²SCAN": {"C_Q_MHz": 115, "η": 0.56}, "C_Q_MHz": {"r²SCAN": -322, "LAK": -335, "HSE06": -344}, "η": {"r²SCAN": 0.58, "LAK": 0.56, "HSE06": 0.57}}], "other_atoms_within_4_Å": {"columns": "the atom (and its neighbours), its distance from the defect in Å, C_Q in MHz in the perfect film in r²SCAN, the same here in r²SCAN, LAK and HSE06, and η here in r²SCAN", "rows": ["O 99 (In2Zn, was In3Zn) 1.68 2.65 -2.59 -2.45 -2.73 0.75", "In 43 (6 O) 2.69 -189 -198 -196 -209 0.68", "In 20 (6 O) 2.75 -111 -166 -165 -173 0.45", "In 10 (6 O) 2.75 -227 -174 -173 -182 0.53", "O 130 (In3Zn) 2.75 -1.77 1.85 1.80 1.90 0.79", "Zn 57 (5 O) 2.79 14.8 12.5 12.8 12.6 0.55", "O 116 (InZn3) 2.84 -2.04 -1.88 -1.80 -2.02 0.63", "O 106 (In3Zn) 2.97 -1.84 -1.83 -1.69 -1.91 0.66", "O 167 (In4) 2.99 -2.24 -1.00 -1.02 -1.01 0.57", "Zn 56 (4 O) 3.23 22.2 23.0 23.5 23.5 0.81", "O 100 (In4) 3.42 -3.60 3.19 2.93 3.38 0.33", "In 18 (6 O) 3.53 256 301 299 317 0.57", "O 77 (In3Zn) 3.58 -2.83 -2.85 -2.69 -3.04 0.11", "In 24 (5 O, was 6 O) 3.60 143 -290 -287 -310 0.30", "Zn 49 (3 O, was 4 O) 3.73 17.8 13.1 13.4 13.3 0.86", "O 157 (In3Zn) 3.75 -2.15 1.58 1.50 1.68 0.54", "O 144 (In4) 3.78 2.39 2.63 2.54 2.68 0.68", "O 111 (In4) 3.78 -2.07 -1.53 -1.41 -1.61 0.81", "O 114 (In3, was In3Zn) 3.84 2.71 -4.46 -4.15 -4.70 0.69", "O 78 (In3Zn) 3.87 0.90 -0.81 0.76 -0.91 0.97"]}, "run_times": ["r²SCAN ground state, with core levels and field gradients, in VASP, 2 runs (168 to 169 atoms): 785 to 1,150 s each on 16 vCPUs (AMD EPYC).", "LAK ground state, with core levels and field gradients, in VASP (169 atoms): 685 s on 16 vCPUs (Intel Xeon).", "HSE06 ground state, with core levels and field gradients, in VASP (169 atoms): 2,575 s on 16 vCPUs (Intel Xeon)."]}